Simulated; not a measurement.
{"formula": "Ba3Sr3PuO8", "space_group": "R-3m", "property": "band gap", "method": {"name": "HSE06, without phonons or spin–orbit coupling", "program": "dft", "known_error": "We have no test on such magnets, and in our tests on four magnetic dioxides of actinides HSE06 missed the measured gap by 0.3 eV on average."}, "notes": ["The least direct gap is taken within one spin.", "Spin–orbit coupling, which is left out, splits a partly filled f shell, and may change this gap markedly.", "Coordinates of k are in the reciprocal axes of the conventional cell.", "The remaining notes are on the crystal's structure and ground state.", "A partly filled 5f shell has several states in r²SCAN, and a calculation can end in one that is up to 0.1 eV per atom above the lowest, with another gap and another ranking of the magnetic orders.", "r²SCAN puts the filled 5f levels of plutonium too high and the empty ones too low, so the real gap may be much wider than r²SCAN's, as it was by 1.5 to 2 eV in our tests of three dioxides.", "r²SCAN can choose the wrong magnetic order, or give one to a crystal that really has none."], "caution": "The crystal's structure or ground state is in some doubt; see the notes after the results.", "values": {"band_gap_eV": 3.15, "gap_type": "indirect", "valence_top_at": "Γ", "conduction_bottom_at": "zone-boundary point k = (0, 0, 1.5)", "least_direct_gap_eV": 3.31, "least_direct_gap_at": "zone-boundary point k = (0, 0, 1.5)", "band_gap_with_spin_orbit_eV": null}, "structure": {"cell": {"a": 7.384, "c": 18.79}, "sites": [["Ba", "9d", 0.5, 0, 0.5], ["Sr", "9e", 0.5, 0, 0], ["Pu", "3a", 0, 0, 0], ["O", "6c", 0, 0, 0.2564], ["O", "18h", 0.1451, 0.8549, 0.068]], "relaxed_in": "r²SCAN", "starting_structure": "a calculated one from the Alexandria database"}, "ground_state": {"method": "r²SCAN", "program": "dft", "energy_above_hull_meV_per_atom": 48, "band_gap_eV": 1.08, "band_gap_with_spin_orbit_eV": 1.12, "magnetic_order": "ferromagnetic", "kind_of_order_is_decided_in_this_method": false}, "notes_on_the_results": {"notes": ["Both edges belong to the majority spin.", "HSE06 with spin–orbit coupling isn't set up here for magnets. The change that the coupling makes in r²SCAN would leave a gap of 3.19 eV, but what it does to this partly filled shell there needn't hold in HSE06.", "The remaining notes are on the crystal's structure and ground state.", "The ground state's moments on plutonium are the spins alone, without the orbital moments that spin–orbit coupling brings. The real moments on plutonium, and their order, may be quite different, or they may vanish.", "The magnetic order is undecided, since the lowest states are too close to rank with confidence.", "The magnetic order is in doubt, since the runs that ranked the orders may have filled the orbitals differently."]}, "run_times": {"this_property": ["HSE06 single point with band energies, 2 runs (15 atoms, 3×3×3 k-mesh, bands at 3 k-points, spin-polarised): 2.6 to 4.0 min each on 16 vCPUs (Intel Xeon).", "PBEsol+U single point, 2 runs (15 atoms, 2×2×2 k-mesh, spin-polarised): 12 to 17 s each on 4 vCPUs (Intel Xeon).", "PBEsol+U search for the lowest filling of the orbitals (15 atoms, 2×2×2 k-mesh, spin-polarised, light settings): 2.4 min on 4 vCPUs (Intel Xeon).", "Together these used 2.0 vCPU-hours."]}}